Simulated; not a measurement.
{"formula": "Na2In(CO3)(PO4)", "space_group": "P2_1/m", "property": "Bader charges", "method": {"name": "r²SCAN, with Bader's analysis of the density", "program": "our DFT code", "known_error": "In our tests on over 100 crystals, our DFT code's and VASP's mean charges of an element differed by 0.01 e in the median, and by about 0.3 e at most, in perchlorates, where our DFT code's match a calculation with all the electrons."}, "notes": ["Sites are numbered by element in the order of the structure's list, and are given only where an element's atoms differ by 0.05 e or more.", "A Bader charge is not an oxidation state: in a salt it's usually smaller, and in an alloy it also counts how the atoms share the space.", "Our own script averages the atoms' charges, and gives any maximum of the density on a bond between two like atoms of a non-metal or metalloid to those atoms.", "The remaining notes are on the crystal's structure and ground state.", "The gap in r²SCAN is typically 20 to 30% too narrow, by our tests."], "values": {"mean_charges_e": {"Na": 0.9, "In": 2.05, "C": 2.35, "P": 3.88, "O": -1.44}, "charges_of_unlike_sites_e": {"O1": -1.31, "O2": -1.35, "O3": -1.52, "O4": -1.29, "O5": -1.54, "O6": -1.54}, "mean_basin_volumes_Å3": {"Na": 8.9, "In": 11.9, "C": 3.5, "P": 2.8, "O": 16.8}}, "structure": {"cell": {"a": 5.211, "b": 6.726, "c": 9.098, "beta": 89.16}, "sites": [["Na", "4f", 0.2337, 0.0028, 0.2149], ["In", "2e", 0.2177, 0.25, 0.6345], ["C", "2e", 0.2752, 0.25, 0.921], ["P", "2e", 0.7172, 0.25, 0.4218], ["O", "2e", 0.048, 0.25, 0.8642], ["O", "2e", 0.3154, 0.25, 0.0558], ["O", "2e", 0.4178, 0.25, 0.4296], ["O", "2e", 0.4659, 0.25, 0.8237], ["O", "2e", 0.8159, 0.25, 0.5815], ["O", "4f", 0.1855, 0.5658, 0.6606]], "relaxed_in": "r²SCAN", "starting_structure": "a calculated one from the Materials Project"}, "ground_state": {"method": "r²SCAN", "program": "our DFT code", "energy_above_hull_meV_per_atom": 20, "magnetic_order": "none"}, "notes_on_the_results": {"notes": ["The basins leave out 4% of the cell, where the density is under 0.001 electrons per bohr³."]}, "run_times": {"this_property": ["Our DFT code, r²SCAN single point with Bader charges (24 atoms, 120 k-points): 11 s on 16 vCPUs (AMD EPYC)."]}}